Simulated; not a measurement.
{"formula": "ErMgPd", "space_group": "P-62m", "property": "surface energy and work function", "of": {"face": "(1 1 -2 0)", "terminations": ["half a plane of Mg, with 2 Er at 0.29 Å beneath it as cut", "half a plane of Mg, with 2 Mg at 0.98 Å beneath it as cut"]}, "method": {"name": "r²SCAN on a slab", "program": "our DFT code", "known_error": "In our r²SCAN tests, work functions were 0.2 eV too low on average and up to 0.7 (37 faces of 16 crystals), and five elements' mean surface energies within 21% of measurement; compounds' are untested."}, "notes": ["The surface stress is rough: in our test on one face of a metal, it went from 0.8 to 1.9 N/m with the mesh and the thickness.", "The cut leaves half of one plane on each side, and a face that ends in a whole plane can have very different values.", "The cut breaks 21.4 Er–Mg (3.23 to 3.32 Å), 9.7 Er–Pd (3.00 to 3.04 Å), 7.8 Mg–Pd (2.70 to 2.84 Å) and 1.9 Mg–Mg (3.13 Å) bonds per nm², for the two new faces together.", "The slab's two sides differ, so its energy and stress are their means, and any pair of numbers is in the order of the terminations.", "The slab is bare and stoichiometric. A learned potential (PET-OMat) chose its cut and starting positions, from which r²SCAN relaxed it, with its middle held. A reconstruction may have been missed, and no other thickness was tried.", "The remaining notes are on the crystal's structure and ground state.", "Er is calculated as trivalent, with its 4f electrons held in the core, so their moment and levels are left out. Its PAW file is pslibrary's, regenerated with an added f projector that was set by agreement with VASP."], "structure": {"cell": {"a": 7.367, "c": 4.023}, "sites": [["Er", "3f", 0.4121, 0, 0], ["Mg", "3g", 0.755, 0, 0.5], ["Pd", "1a", 0, 0, 0], ["Pd", "2d", "1/3", "2/3", 0.5]], "relaxed_in": "r²SCAN", "starting_structure": "a calculated one from the Materials Project", "slab": {"atoms": 54, "thickness_A": 11.1, "surface_cell": {"a": 4.02, "b": 25.52, "gamma": 90.0}}}, "values": {"mean_surface_energy_J_per_m2": 1.15, "work_function_eV": [2.99, 3.28], "mean_tensile_surface_stress_averaged_over_directions_N_per_m": 1.4, "outer_atoms_move_out_from_slab_middle_A": [{"Mg": 0.11}, {"Mg": -0.08}]}, "ground_state": {"method": "r²SCAN", "program": "our DFT code", "energy_above_hull_meV_per_atom": 0, "magnetic_order_without_4f_moments": "none"}, "notes_on_the_results": {"notes": ["Another cut of this face gives 1.1 J/m², as the mean of its two sides."]}, "run_times": {"this_property": ["The learned potential PET-OMat, first guess at the structure, which DFT may not use (9 atoms): 8 s on 4 vCPUs (Intel Xeon).", "The learned potential PET-OMat, screening and relaxations of candidate slabs, 3 runs (at most 112 atoms): from 20 s (1 face) to 4.3 min (10 faces) on 16 vCPUs (AMD EPYC), summing to 5.2 min.", "Our DFT code, r²SCAN relaxation in a fixed cell, 4 runs (cell with vacuum): from 23 s (18 atoms, 45 k-points, 4 steps) to 3.8 min (54 atoms, 18 k-points, 5 steps) on 16 vCPUs, summing to 5.4 min.", "Our DFT code, r²SCAN single point, 5 runs: from 38 s (27 atoms, 64 k-points, cell with vacuum) to 3.4 min (54 atoms, 42 k-points, cell with vacuum) on 16 vCPUs, summing to 6.9 min.", "Our DFT code, r²SCAN single point, 3 runs (9 atoms): from 23 s (1,088 k-points) to 79 s (1,260 k-points) on 4 vCPUs (AMD EPYC), summing to 3.0 min.", "Together these used 4.9 vCPU-hours.", "These runs were for 4 cuts of its faces together."]}}